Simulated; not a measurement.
{"formula": "Ra2TeS", "space_group": "R-3m", "property": "refractive index and optical absorption", "method": {"name": "r²SCAN+rVV10 by independent particles, moved to HSE06's gap, without excitons, local fields, phonons or spin–orbit coupling", "program": "dft", "known_error": "In our tests on 54 crystals with direct gaps over 1.2 eV, it missed the refractive index measured below the gap by 3% on average, while Abbe numbers were about a quarter too high, and absorption near the edge was often only half the measured."}, "notes": ["If p, d or f levels of Te form a band edge, spin–orbit coupling mixes them, which can shrink the spread between polarisations.", "The onsets share the error of HSE06's gap. In our tests on 150 semiconductors to which it gave 1 to 4 eV, HSE06 missed the measured gap by 0.3 eV on average, and was up to about 1 eV too narrow in ionic ones.", "Coordinates of k are in the reciprocal axes of the conventional cell.", "The remaining notes are on the crystal's structure and ground state.", "Nearly all the compounds of Ra from which the hull is built are copies of like elements' compounds, so a missing competing phase is likelier than usual.", "The gap in r²SCAN+rVV10 is typically 20 to 30% too narrow, by our tests.", "With spin–orbit coupling a gap in r²SCAN+rVV10 is usually too narrow, so it needn't be nearer the real one than the gap without."], "caution": "Some of these results are doubtful; see the notes after them.", "structure": {"cell": {"a": 4.863, "c": 23.978}, "sites": [["Ra", "6c", 0, 0, 0.2424], ["Te", "3a", 0, 0, 0], ["S", "3b", 0, 0, 0.5]], "relaxed_in": "r²SCAN+rVV10", "starting_structure": "a guess, made by putting other elements into another crystal's structure, with its cell estimated from like compounds, by learned potentials and a fit to DFT's volumes"}, "values": {"refractive_index_at_long_wavelengths": 2.21, "electronic_permittivity": 4.89, "refractive_index_at_589_nm": 2.36, "refractive_index_at_589_nm_by_polarisation": {"across c": 2.35, "along c": 2.36}, "birefringence_at_long_wavelengths": 0.015, "birefringence_at_589_nm": 0.01, "abbe_number": 9.2, "onset_of_direct_absorption_at_1_per_μm_eV": 2.83, "onset_above_band_gap_eV": 0.24, "onset_of_direct_absorption_at_10_per_μm_eV": 3.21, "direct_absorption_at_589_nm_per_μm": 0, "efficiency_of_an_ideal_solar_cell_0.5_μm_thick_by_direct_absorption_percent": 5.9}, "ground_state": {"method": "r²SCAN+rVV10", "program": "dft", "energy_above_hull_meV_per_atom": 28, "magnetic_order": "none"}, "notes_on_the_results": {"notes": ["Every transition is moved up by 0.48 eV, which makes the least direct gap 2.82 eV, as in HSE06. The band gap in HSE06 is 2.59 eV, and without phonons nothing is absorbed between the two.", "The transition across r²SCAN+rVV10's least direct gap, at the zone-boundary point k = (0, 0.5, 1), is allowed: its Kane energy 2|p|²/m is 1.15 eV, as a mean over polarisations (1.7 across c and 0.00 along c).", "Some polarisation reaches 1 per μm at 2.82 eV, and at 3.01 eV all of them do, a spread of 0.18 eV. By axis, it is first reached at 2.82 eV across c and 3.01 eV along c.", "Up to 10 eV, the mean ε₂, smoothed by 0.1 eV, has a peak of 7.6 at 6.9 eV.", "Sunlight (AM1.5G) offers 5.1 mA/cm² above the band gap of 2.59 eV, of which a film 500 nm thick on a mirror, with no reflection at its front, absorbs 2.8 by direct transitions. With only the radiative loss of a perfect absorber with that gap, a film's efficiency would be 5.9%.", "Spin–orbit coupling, which is left out, narrows the least direct gap by 0.24 eV, and may move the onsets by as much. The Abbe number would be lower, with the edge so near to blue light."]}, "run_times": {"this_property": ["HSE06 single point with band energies (4 atoms, 64 k-points, bands at 2 k-points): 16 s on 16 vCPUs (Intel Xeon).", "r²SCAN+rVV10 single point with independent-particle optics, 2 runs (4 atoms, 108 k-points): 25 s (1 k-point for the optics, 20 empty bands) and 4.7 min (38 empty bands, k·p interpolation between the k-points) on 4 vCPUs (Intel Xeon).", "Together these used 25 vCPU-minutes."]}}